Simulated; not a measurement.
{"formula": "LaMg2", "space_group": "P6_3/mmc", "property": "surface energy and work function", "of": {"face": "(0 0 0 1)", "terminations": ["La, with Mg at 0.72 Å beneath it as cut", "3 Mg, with La at 1.81 Å beneath it as cut"]}, "method": {"name": "r²SCAN on a slab", "program": "dft", "known_error": "In our r²SCAN tests, work functions were 0.2 eV too low on average and up to 0.7 (37 faces of 16 crystals), and five elements' mean surface energies within 21% of measurement; compounds' are untested."}, "notes": ["The surface stress is rough: in our test on one face of a metal, it went from 0.8 to 1.9 N/m with the mesh and the thickness.", "The cut breaks 26.7 La–Mg (3.61 to 3.69 Å), 8.9 Mg–Mg (3.12 Å) and 3.0 La–La (3.62 Å) bonds per nm², for the two new faces together.", "The slab's two sides differ, so its energy and stress are their means, and any pair of numbers is in the order of the terminations.", "The slab is bare and stoichiometric. A learned potential (PET-OMat) chose its cut and starting positions, from which r²SCAN relaxed it, with its middle held. A reconstruction may have been missed, and no other thickness was tried.", "The remaining notes are on the crystal's structure and ground state.", "A real form can lie above another if it is made at high pressure or temperature. DFT can also misrank two forms, as r²SCAN puts rutile above anatase, and hcp Co above bcc."], "structure": {"cell": {"a": 6.239, "c": 10.103}, "sites": [["La", "4f", "1/3", "2/3", 0.0708], ["Mg", "2a", 0, 0, 0], ["Mg", "6h", 0.8306, 0.6612, 0.25]], "relaxed_in": "r²SCAN", "starting_structure": "a calculated one from the Materials Project", "slab": {"atoms": 24, "thickness_A": 20.2, "surface_cell": {"a": 6.24, "b": 6.24, "gamma": 120.0}}}, "values": {"mean_surface_energy_J_per_m2": 0.88, "work_function_eV": [3.11, 3.78], "mean_tensile_surface_stress_averaged_over_directions_N_per_m": 0.6, "outer_atoms_move_out_from_slab_middle_A": [{"La": -0.4}, {"Mg": 0.0}]}, "ground_state": {"method": "r²SCAN", "program": "dft", "energy_above_hull_meV_per_atom": 13, "magnetic_order": "none"}, "notes_on_the_results": {"notes": ["Another cut of this face gives 0.92 J/m², as the mean of its two sides.", "Another cut of this face gives 0.95 J/m².", "The remaining notes are on the crystal's structure and ground state.", "The crystal lies 13 meV per atom above another structure of this formula, a measured one (COD 2206344) in space group Fd-3m."]}, "run_times": {"this_property": ["The learned potential PET-OMat, first guess at the structure, which DFT may not use (12 atoms): 10 s on 4 vCPUs (AMD EPYC).", "The learned potential PET-OMat, screening and relaxations of candidate slabs, 3 runs (at most 112 atoms): from 33 s (1 face) to 2.6 min (12 faces) on 16 vCPUs, summing to 4.6 min.", "r²SCAN relaxation in a fixed cell, 7 runs (cell with vacuum): from 25 s (24 atoms, 36 k-points, 4 steps) to 7.0 min (72 atoms, 12 k-points, 7 steps) on 16 vCPUs (AMD EPYC), summing to 20 min.", "r²SCAN single point, 13 runs: from 9 s (12 atoms, 567 k-points) to 3.1 min (72 atoms, 27 k-points, cell with vacuum) on 16 vCPUs (AMD EPYC), summing to 17 min.", "Together these used 11 vCPU-hours.", "These runs were for 7 cuts of its faces together."]}}